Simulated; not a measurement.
{"formula": "Pd4Pt2Ga", "space_group": "P1", "property": "plasma frequency and Fermi velocity", "method": {"name": "r²SCAN", "program": "The DFT code and BoltzTraP2 26.3.1", "known_error": "In our tests on 28 metals, its plasma frequencies missed the measured ones by 13% in the median and were mostly too high, most of all in the magnets Fe and FeSn, at 1.7 and 2.6 times the measured."}, "notes": ["The sums over the Fermi surface are at 300 K, without spin–orbit coupling. The plasma frequency is Drude's, unscreened. All electrons are taken to have one mean free path λ, which isn't calculated. Correlations that make electrons heavier are left out."], "caution": "Some of these results are doubtful; see the notes after them.", "values": {"plasma_frequency_eV": 3.57, "rms_fermi_velocity_1e5_m_per_s": 2.66, "resistivity_times_mean_free_path_1e-16_ohm_m2": 12.1, "lowest_plasma_frequency_eV": 3.25, "highest_plasma_frequency_eV": 3.89, "resistivity_times_mean_free_path_along_best_axis_1e-16_ohm_m2": 10.2, "resistivity_times_mean_free_path_along_worst_axis_1e-16_ohm_m2": 14.3}, "structure": {"cell": {"a": 5.519, "b": 6.214, "c": 7.184, "alpha": 106.12, "beta": 110.43, "gamma": 102.27}, "sites": [["Pd", "1a", 0, 0, 0], ["Pd", "1a", 0.0608, 0.5584, 0.8463], ["Pd", "1a", 0.2704, 0.2818, 0.4517], ["Pd", "1a", 0.4948, 0.9853, 0.9958], ["Pd", "1a", 0.6286, 0.1426, 0.7168], ["Pd", "1a", 0.6914, 0.7009, 0.5689], ["Pd", "1a", 0.7602, 0.2748, 0.4194], ["Pd", "1a", 0.8446, 0.8497, 0.2841], ["Pt", "1a", 0.197, 0.714, 0.5698], ["Pt", "1a", 0.3453, 0.8494, 0.2837], ["Pt", "1a", 0.4182, 0.4168, 0.1107], ["Pt", "1a", 0.9293, 0.4256, 0.1428], ["Ga", "1a", 0.1032, 0.1153, 0.706], ["Ga", "1a", 0.5871, 0.5832, 0.8593]], "relaxed_in": "r²SCAN", "starting_structure": "a calculated one from the Alexandria database"}, "ground_state": {"method": "r²SCAN", "program": "dft", "energy_above_hull_meV_per_atom": 17, "magnetic_order": "none"}, "notes_on_the_results": {"notes": ["The plasma frequency is 3.89 eV at 19° from a, 3.54 at 15° from the normal to the ac plane and 3.25 at 18° from the normal to the ab plane, with a root mean square of 3.57. On their own k-mesh, these sums have 1.02 states per eV and atom at the Fermi level.", "The resistivity times λ is 10.2 × 10⁻¹⁶ Ω m² at 22° from a, 12.6 at 11° from b and 14.3 at 11° from the normal to the ab plane, with a harmonic mean of 12.1.", "A check of the slopes at some points suggests that the interpolation makes the plasma frequency about 3% too low."]}, "run_times": {"this_property": ["r²SCAN single point with band energies, 31 runs (14 atoms, 245 k-points): from 44 s (bands at 320 k-points) to 4.8 min (bands at 712 k-points) on 16 vCPUs, summing to 70 min.", "BoltzTraP2, band interpolation and Boltzmann transport, 3 runs (14 atoms): from 4 s (11 bands, 196 irreducible k-points) to 13 s (12 bands, 1,522 irreducible k-points) on 4 vCPUs (Intel Xeon), summing to 23 s.", "BoltzTraP2, band interpolation and Boltzmann transport, 2 runs (14 atoms, 12 bands): 45 s (4,216 irreducible k-points) and 6.3 min (11,386 irreducible k-points) on 32 vCPUs (AMD EPYC).", "Together these used 23 vCPU-hours."]}}